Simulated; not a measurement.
{"formula": "EuAl2Ge", "space_group": "Pnma", "property": "surface energy and work function", "of": {"face": "(0 0 1)", "termination": "Al, with EuGe at 0.87 Å beneath it as cut"}, "method": {"name": "r²SCAN on a slab", "program": "dft", "known_error": "In our r²SCAN tests on four faces of Fe and Ni, work functions were 0.25 to 1.0 eV too low, and Fe's mean surface energy matched measurement; other magnets' are untested."}, "notes": ["The slab was started in the crystal's magnetic order, and no other was tried at the face.", "The surface stress is rough: in our test on one face of a metal, it went from 0.8 to 1.9 N/m with the mesh and the thickness.", "The moments are sizes, for each element's outermost atoms, however deep those lie. Each is within a sphere whose radius is about 0.4 of its atom's shortest bond, so a change in that bond at the face changes the value by that alone.", "The cut breaks 12.9 Eu–Al (3.45 Å), 6.5 Al–Al (2.61 Å) and 6.5 Eu–Ge (3.14 Å) bonds per nm², for the two new faces together.", "The slab is bare and stoichiometric. A learned potential (PET-OMat) chose its cut and starting positions, from which r²SCAN relaxed it. A reconstruction may have been missed, and no other thickness was tried.", "The remaining notes are on the crystal's structure and ground state.", "r²SCAN puts Eu's filled 4f levels too high, which narrows the gap of a compound of divalent Eu or closes it, and its volume can be 5% too small.", "r²SCAN can choose the wrong magnetic order in a metal."], "caution": "The crystal's structure or ground state is in some doubt; see the notes after the results.", "values": {"surface_energy_J_per_m2": 1.01, "work_function_eV": 3.84, "tensile_surface_stress_averaged_over_directions_N_per_m": 0.8, "outer_atoms_move_out_from_slab_middle_A": {"Al": -0.09}, "moment_within_spheres_of_topmost_atoms_μB": {"Eu": 6.84}, "their_moment_within_spheres_in_the_crystal_μB": {"Eu": 6.82}}, "structure": {"cell": {"a": 7.215, "b": 4.284, "c": 11.174}, "sites": [["Eu", "4c", 0.1458, 0.25, 0.1401], ["Al", "4c", 0.0273, 0.25, 0.6569], ["Al", "4c", 0.1496, 0.25, 0.4373], ["Ge", "4c", 0.1728, 0.25, 0.8593]], "relaxed_in": "r²SCAN", "starting_structure": "a calculated one from the Materials Project", "slab": {"atoms": 32, "thickness_A": 11.2, "surface_cell": {"a": 4.28, "b": 14.43, "gamma": 90.0}}}, "ground_state": {"method": "r²SCAN", "program": "dft", "energy_above_hull_meV_per_atom": 0, "magnetic_order": "antiferromagnetic", "kind_of_order_is_decided_in_this_method": false}, "notes_on_the_results": {"notes": ["Another cut of this face gives 0.99 J/m².", "The remaining notes are on the crystal's structure and ground state.", "The magnetic order is undecided, since the lowest states are too close to rank with confidence."]}, "run_times": {"this_property": ["The learned potential PET-OMat, first guess at the structure, which DFT may not use (32 atoms): 10 s on 4 vCPUs (AMD EPYC).", "The learned potential PET-OMat, screening and relaxations of candidate slabs, 4 runs: from 64 s (at most 96 atoms, 1 face) to 4.8 min (at most 151 atoms, 4 faces) on 16 vCPUs (AMD EPYC), summing to 12 min.", "r²SCAN relaxation in a fixed cell, 5 runs (spin-polarised, cell with vacuum, 5 steps): from 1.8 min (32 atoms, 27 k-points) to 18 min (128 atoms, 9 k-points) on 16 vCPUs (Intel Xeon), summing to 44 min.", "r²SCAN single point, 8 runs (spin-polarised): from 2.0 min (32 atoms, 52 k-points, cell with vacuum) to 17 min (128 atoms, 16 k-points, cell with vacuum) on 16 vCPUs (Intel Xeon), summing to 51 min.", "Together these used 28 vCPU-hours.", "These runs were for 5 cuts of its faces together."]}}